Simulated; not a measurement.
{"formula": "LiCuMg2O4", "space_group": "C2/c", "property": "spin–orbit splittings at the band edges", "method": {"name": "r²SCAN with spin–orbit coupling", "program": "dft", "known_error": "In our tests on 11 semiconductors with no atom heavier than tellurium, r²SCAN's split-off energies were typically 5% under the measured ones (in Carrier and Wei, arXiv:cond-mat/0403409), while its gaps are usually too narrow, and its spin splittings have had only one test against measurement (Sakano et al., arXiv:1205.3005)."}, "notes": ["The bands, and so the gap, were made self-consistent with spin–orbit coupling, with no atom moved.", "The crystal has an inversion, which with time reversal keeps every level twofold, so no band's spins are split.", "Coordinates of k are in the reciprocal axes of the conventional cell.", "The remaining notes are on the crystal's structure and ground state.", "In our tests on oxides and fluorides of Cu or Ag that is beyond divalent, the gap in r²SCAN was typically 45 to 65% narrower than HSE06's, which may itself be too wide."], "values": {"r²SCAN_gap_without_the_coupling_eV": 0.66, "r²SCAN_gap_with_the_coupling_eV": 0.66, "valence_top_at": "zone-boundary point k = (0.5, 0.5, −0.5)", "conduction_bottom_at": "zone-boundary point k = (0, 1, 0)", "valence_spin_splitting_meV": 0, "valence_spin_splitting_coefficient_α_eV_Å": 0, "conduction_spin_splitting_meV": 0, "conduction_spin_splitting_coefficient_α_eV_Å": 0}, "structure": {"cell": {"a": 7.908, "b": 7.942, "c": 6.113, "beta": 129.43}, "sites": [["Li", "4a", 0, 0, 0], ["Cu", "4c", 0.25, 0.25, 0], ["Mg", "4b", 0, 0.5, 0], ["Mg", "4d", 0.25, 0.25, 0.5], ["O", "8f", 0.0487, 0.2501, 0.0667], ["O", "8f", 0.2321, 0.4831, 0.9593]], "relaxed_in": "r²SCAN", "starting_structure": "a calculated one from the Alexandria database"}, "ground_state": {"method": "r²SCAN", "program": "dft", "energy_above_hull_meV_per_atom": 65, "magnetic_order": "none"}, "notes_on_the_results": {"notes": ["Without the coupling, neither edge is a threefold level that lies clear of the other bands, so no split-off energy is given."]}, "run_times": {"this_property": ["r²SCAN+SOC single point with band energies (16 atoms, 5×5×5 k-mesh, with a search for the band edges over many further k-points): 9 s on 16 vCPUs (AMD EPYC)."]}}